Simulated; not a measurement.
{"material": "Hf0.5Zr0.5O2 with Sc on 6.25% of the cation sites and H on 3.12% of the anion sites, stress-free", "series": ["Hf0.5Zr0.5O2 with 2 Sc on cation sites and 2 X on anion sites, in a cell of 32 formula units, stress-free: the element X changes", "Hf0.5Zr0.5O2 with 2 X on cation sites and 2 H on anion sites, in a cell of 32 formula units, stress-free: the element X changes", "Hf0.5Zr0.5O2 with n Sc on cation sites and n H on anion sites, in a cell of 32 formula units, stress-free: the number n changes", "Fluorite oxides with 2 Sc on cation sites and 2 H on anion sites, in a cell of 32 formula units, stress-free: the host changes"], "method": "Plane-wave PAW DFT in our DFT code, with static nuclei, in a neutral periodic cell of 32 formula units, Hf15Zr15Sc2O62H2. Structures were searched with the learned potential PET-MAD, which also proposed the steps, and relaxed on r²SCAN+rVV10's forces at the k-point (¼, ¼, ¼). Values in r²SCAN, PBEsol and LDA are each relaxed again in that functional, on its own lattice, and HSE06's are single points on the r²SCAN+rVV10 structures. Energies, gaps and charges are taken on four k-points that include Γ, after a search for lower electronic states, which also tries spin in the main method, and in the others if the gap is narrow. A gap is between the last filled and the first empty level there, a defect's included. The smooth cutoff is centred at 570 eV, or 510 eV in HSE06. The cell's edges are free and its angles held. The polar phase's long axis is a, its polar and spacer layers alternate along b, and its polar axis is c. Space groups are those of the pure oxides. The starting state was tested for a plateau by relaxing its atoms further, towards 0.001 eV/Å, and then its cell if they moved, and any fall of over 0.5 meV per formula unit was kept. The reversed states and any minimum on a route weren't tested so. The cations are in one fixed quasi-random arrangement. Coordinations are Hoppe's effective ones, with their weighted bond lengths. The dopants' and vacancies' sites aren't searched again in the reversed state, so it can differ in energy. Uniform reversal is a climbing elastic band on which the rows of anions along c are held in step, as is the ions' net shift along a and b. The atoms are otherwise free. A barrier is its top over the starting state. That top wasn't tested for a second unstable direction, so a lower way may lie beside it. The polarisation is half the charge that a reversal moves along c, by Berry phases. Those phases, and the images' and the reversed state's energies, are at (¼, ¼, ¼). The steepest slope is the field along c at which the band's own path would run downhill throughout. Nothing is relaxed in a field, so it only estimates the intrinsic coercive field. Real films switch by nuclei and moving walls, at lower fields. The free path holds no atoms, and its barrier depends on the cell's size. It was searched with PET-MAD, on which its way between the saddles rests. The other methods have only the saddle that is highest in the main one.", "known_errors": ["The checks against measurements give mean differences, for r²SCAN+rVV10 unless another method is named. Our marks were set beforehand. A value's is in brackets, and changes between compositions or stresses have to be within 50% of their size, with 80% going the right way.", "The polarisation by the tetragonal route, against spontaneous ones inferred from Y-doped HfO2 films: 12% off on 3 values (mark 20%). This met our marks.", "That polarisation, against √3 times the remanent one of (111) HfO2 films with Ce, Y or Zr: 2.1 times as large on 5 values (mark 20%); the changes are 46% off; 2 of 2 go the right way. This missed our marks. A remanent value counts only the part of a film that is polar and switches.", "The steepest slope of a uniform reversal's energy against its polarisation, on the route where it's least, against the coercive fields along c of (111) HfO2 films with Ce, Y or Zr: 7.7 times as large on 5 values (mark 50%). This missed our marks. Films switch by nuclei and moving walls.", "Barriers have no measured values. Other dopants weren't checked, nor the effects of vacancies or strain.", "VASP's r²SCAN+rVV10 differs by 4% on 22 barriers (of 74 meV per formula unit on average).", "In undoped crystals, on 24 barriers (of 106 meV per formula unit on average), the differences from the RPA are 5% for r²SCAN+rVV10, 7% for r²SCAN, 5% for PBEsol, 9% for LDA and 12% for HSE06.", "The free path is searched twice, the second time harder, and the lower sound one is kept. ", "Our DFT code warns that the Berry phases' mesh is coarse, but 2×2×4 k-points changed 15 polarisations by 0.3% at most.", "Another quasi-random arrangement of the dopants changed 48 uniform barriers by 11% on average, and 37 meV per formula unit at most."], "starting_state": {"r²SCAN+rVV10": {"a_b_c_A": [5.24, 5.035, 5.066], "volume_per_cation_site_A3": 33.42, "by_element": {"Sc": {"coordination": 6.9, "bond_A": 2.152, "bader_charge_e": 2.11}, "Hf": {"coordination": 6.8, "bond_A": 2.13, "bader_charge_e": 2.72}, "Zr": {"coordination": 6.7, "bond_A": 2.143, "bader_charge_e": 2.69}, "O": {"coordination": 3.4, "bond_A": 2.135, "bader_charge_e": -1.36}, "H": {"coordination": 3.0, "bond_A": 2.183, "bader_charge_e": -0.65}}, "mean_anion_shifts_from_fluorite_A": {"tetragonal_along_a": 0.349, "polar_along_c": 0.282, "antipolar_along_c": 0.281}}, "gap_eV": {"r²SCAN+rVV10": 4.52, "HSE06": 5.61}}, "uniform_reversal": {"by the tetragonal structure": {"motion": "The threefold oxygens go back through their fluorite sites, and the same layers end polar.", "barrier_meV_per_formula_unit": {"r²SCAN+rVV10": 58.7, "r²SCAN": 60.9, "PBEsol": 55.7, "LDA": 52.6, "HSE06": 56.6}, "polarisation_uC_per_cm2": {"r²SCAN+rVV10": 51.3, "r²SCAN": 49.6, "PBEsol": 51.9, "LDA": 53.8}, "steepest_slope_as_a_field_there_and_back_MV_per_cm": {"r²SCAN+rVV10": [13.5, 12.9], "r²SCAN": [14.3, 14.3], "PBEsol": [13.0, 12.2], "LDA": [13.0, 12.6]}, "reversed_state's_energy_meV_per_formula_unit": {"r²SCAN+rVV10": 7.4, "r²SCAN": 7.4, "PBEsol": 7.1, "LDA": 7.4}, "r²SCAN+rVV10": {"tetragonal_minimum": "yes", "anions'_mean_travel_against_the_cations_A": 0.565, "effective_charge_of_an_anion_over_that_travel_e": -1.89, "images": {"charge_switched_uC_per_cm2": [0.0, 7.0, 13.5, 21.5, 32.9, 38.8, 49.4, 62.2, 71.1, 80.9, 88.6, 95.5, 102.5], "energy_meV_per_formula_unit": [0.0, 7.4, 24.6, 44.5, 54.7, 53.2, 50.3, 55.1, 58.6, 50.7, 32.9, 15.3, 7.4], "largest_force_left_eV_per_A": 0.05}}, "top": {"r²SCAN+rVV10": {"a_b_c_A": [5.206, 5.063, 5.07], "volume_per_cation_site_A3": 33.4, "by_element": {"Sc": {"coordination": 6.5, "bond_A": 2.134, "bader_charge_e": 2.11}, "Hf": {"coordination": 6.4, "bond_A": 2.125, "bader_charge_e": 2.73}, "Zr": {"coordination": 6.5, "bond_A": 2.139, "bader_charge_e": 2.69}, "O": {"coordination": 3.2, "bond_A": 2.131, "bader_charge_e": -1.36}, "H": {"coordination": 2.7, "bond_A": 2.13, "bader_charge_e": -0.64}}, "mean_anion_shifts_from_fluorite_A": {"tetragonal_along_a": 0.29, "polar_along_c": -0.103, "antipolar_along_c": -0.081}}, "gap_eV": {"r²SCAN+rVV10": 4.6, "HSE06": 5.64}}}, "with the layers changing roles": {"motion": "The spacer layers turn polar as the polar ones turn into spacers. Halfway is the Pbcn structure, or the tetragonal one where the antipolar shift vanishes.", "barrier_meV_per_formula_unit": {"r²SCAN+rVV10": 107.6, "r²SCAN": 79.5, "PBEsol": 106.8, "HSE06": 65.0}, "HSE06_along_the_band": {"about": "The r²SCAN+rVV10 top is image 8, where the start is 0. HSE06 was run on each inner image whose r²SCAN+rVV10 energy over the start is positive and exceeds 80% of HSE06's at that top, and its highest counts as its top. Its own path wasn't relaxed.", "energy_by_image_meV_per_formula_unit": {"2": 38.6, "3": 60.7, "4": 55.8, "5": 44.8, "6": 35.7, "7": 46.2, "8": 59.7, "9": 65.0, "10": 48.9}}, "another_way": "In r²SCAN+rVV10 this band keeps an antipolar shift halfway, as the Pbcn structure does. A second band to the same state, begun by the tetragonal structure, has a barrier of 69.9 meV per formula unit. So this route's other values aren't for the lowest way to that state.", "polarisation_uC_per_cm2": {"r²SCAN+rVV10": 52.2, "r²SCAN": 50.3, "PBEsol": 52.8, "LDA": 55.1}, "steepest_slope_as_a_field_there_and_back_MV_per_cm": {"r²SCAN+rVV10": [18.5, 15.6], "r²SCAN": [15.7, 12.4], "PBEsol": [18.1, 15.3]}, "reversed_state's_energy_meV_per_formula_unit": {"r²SCAN+rVV10": 20.1, "r²SCAN": 19.7, "PBEsol": 18.9, "LDA": 20.7}, "no_field": "In LDA the band takes another way, or is too irregular for one.", "antipolar_shift_near_halfway_A": {"r²SCAN+rVV10": 0.38, "r²SCAN": 0.39, "PBEsol": 0.38, "LDA": 0.02}, "r²SCAN+rVV10": {"anions'_mean_travel_against_the_cations_A": 0.566, "effective_charge_of_an_anion_over_that_travel_e": -1.92, "images": {"charge_switched_uC_per_cm2": [0.0, 10.6, 22.3, 33.7, 44.5, 48.6, 52.3, 56.4, 61.5, 72.1, 82.8, 94.2, 104.4], "energy_meV_per_formula_unit": [0.0, 15.7, 57.6, 94.4, 106.6, 104.6, 102.6, 105.1, 107.7, 97.2, 67.5, 33.3, 20.1], "largest_force_left_eV_per_A": 0.04}}, "top": {"r²SCAN+rVV10": {"a_b_c_A": [5.546, 5.01, 5.145], "volume_per_cation_site_A3": 35.74, "by_element": {"Sc": {"coordination": 5.9, "bond_A": 2.102, "bader_charge_e": 2.12}, "Hf": {"coordination": 5.8, "bond_A": 2.078, "bader_charge_e": 2.73}, "Zr": {"coordination": 5.8, "bond_A": 2.096, "bader_charge_e": 2.69}, "O": {"coordination": 2.9, "bond_A": 2.086, "bader_charge_e": -1.36}, "H": {"coordination": 2.9, "bond_A": 2.153, "bader_charge_e": -0.66}}, "mean_anion_shifts_from_fluorite_A": {"tetragonal_along_a": 0.495, "polar_along_c": -0.057, "antipolar_along_c": 0.319}}, "gap_eV": {"r²SCAN+rVV10": 4.77, "HSE06": 5.87}}}, "across the cation planes": {"motion": "The threefold oxygens go on through a plane of cations, by the Pbcm structure. That moves charge the opposite way to the other two routes.", "barrier_meV_per_formula_unit": {"r²SCAN+rVV10": 140.6, "r²SCAN": 152.3, "PBEsol": 143.5, "LDA": 140.7, "HSE06": 170.4}, "polarisation_uC_per_cm2": {"r²SCAN+rVV10": 66.1, "r²SCAN": 67.2, "PBEsol": 65.9, "LDA": 65.8}, "steepest_slope_as_a_field_there_and_back_MV_per_cm": {"r²SCAN+rVV10": [15.0, 14.8], "r²SCAN": [15.7, 15.6], "PBEsol": [15.4, 15.3], "LDA": [15.7, 15.6]}, "reversed_state's_energy_meV_per_formula_unit": {"r²SCAN+rVV10": 1.5, "r²SCAN": 1.4, "PBEsol": 1.0, "LDA": 1.0}, "r²SCAN+rVV10": {"anions'_mean_travel_against_the_cations_A": 0.703, "effective_charge_of_an_anion_over_that_travel_e": -1.96, "images": {"charge_switched_uC_per_cm2": [0.0, 8.5, 19.6, 33.9, 49.6, 66.1, 82.6, 98.3, 112.6, 123.6, 132.2], "energy_meV_per_formula_unit": [0.0, 9.6, 39.1, 83.6, 124.0, 140.5, 123.9, 83.5, 39.6, 10.7, 1.5], "largest_force_left_eV_per_A": 0.04}}, "top": {"r²SCAN+rVV10": {"a_b_c_A": [5.27, 4.983, 4.976], "volume_per_cation_site_A3": 32.68, "by_element": {"Sc": {"coordination": 6.0, "bond_A": 2.104, "bader_charge_e": 2.09}, "Hf": {"coordination": 6.1, "bond_A": 2.107, "bader_charge_e": 2.71}, "Zr": {"coordination": 6.1, "bond_A": 2.125, "bader_charge_e": 2.67}, "O": {"coordination": 3.1, "bond_A": 2.102, "bader_charge_e": -1.35}, "H": {"coordination": 2.1, "bond_A": 2.093, "bader_charge_e": -0.66}}, "mean_anion_shifts_from_fluorite_A": {"tetragonal_along_a": 0.365, "polar_along_c": 0.622, "antipolar_along_c": 0.622}}, "gap_eV": {"r²SCAN+rVV10": 4.7, "HSE06": 5.72}}}}, "easiest_uniform_route": {"r²SCAN+rVV10": "by the tetragonal structure", "r²SCAN": "by the tetragonal structure", "PBEsol": "by the tetragonal structure", "HSE06": "by the tetragonal structure", "note": "r²SCAN+rVV10 counts the second band with the layers changing roles. The other methods have only the first bands."}, "lowest_free_path_found": {"search": "PET-MAD relaxed 14 paths, towards 3 reversed states. The one that was kept, by its r²SCAN+rVV10 top, began as the route across the cation planes, taken by single rows of oxygen. It has 5 high summits in PET-MAD, of which r²SCAN+rVV10 refined 1. No path began from the second, lower band with the layers changing roles, which might have led to a lower one.", "barrier_meV_per_formula_unit": {"r²SCAN+rVV10": 49.1, "r²SCAN": 53.2, "PBEsol": 48.6, "LDA": 48.3, "HSE06": 58.9}, "PET-MAD": {"deepest_well_on_the_way_under_both_polar_states_meV_per_formula_unit": 11}, "r²SCAN+rVV10": {"barrier_eV_per_cell": 1.57, "barrier_over_the_lowest_uniform_one": 0.84, "rows_of_oxygen_at_the_top": {"under a fifth of the way": 0, "on their way": 3, "over four fifths of the way": 5}}, "top": {"r²SCAN+rVV10": {"a_b_c_A": [5.232, 5.005, 5.064], "volume_per_cation_site_A3": 33.15, "by_element": {"Sc": {"coordination": 6.8, "bond_A": 2.15, "bader_charge_e": 2.1}, "Hf": {"coordination": 6.6, "bond_A": 2.123, "bader_charge_e": 2.72}, "Zr": {"coordination": 6.7, "bond_A": 2.144, "bader_charge_e": 2.69}, "O": {"coordination": 3.4, "bond_A": 2.131, "bader_charge_e": -1.35}, "H": {"coordination": 2.5, "bond_A": 2.133, "bader_charge_e": -0.65}}, "mean_anion_shifts_from_fluorite_A": {"tetragonal_along_a": 0.321, "polar_along_c": 0.808, "antipolar_along_c": 0.806}}, "gap_eV": {"r²SCAN+rVV10": 4.49, "HSE06": 5.51}}}, "changes": {"from": "Hf0.5Zr0.5O2, stress-free", "the barrier to uniform reversal by the tetragonal structure, in meV per formula unit": {"r²SCAN+rVV10": -3.5, "r²SCAN": -0.2, "PBEsol": -3.5, "LDA": -4.3, "HSE06": -2.8, "methods_agree_on_the_sign": "too close to tell"}, "the barrier to uniform reversal with the layers changing roles, in meV per formula unit": {"r²SCAN+rVV10": 9.3, "r²SCAN": 9.4, "PBEsol": 9.5, "HSE06": 10.7, "methods_agree_on_the_sign": "yes among these, but there is no value in LDA"}, "the barrier to uniform reversal across the cation planes, in meV per formula unit": {"r²SCAN+rVV10": -7.6, "r²SCAN": -9.5, "LDA": -7.6, "HSE06": -11.1, "methods_agree_on_the_sign": "yes"}, "the barrier on the lowest free path found, in meV per formula unit": {"r²SCAN+rVV10": -7.7, "r²SCAN": -8.2, "PBEsol": -7.7, "LDA": -7.6, "methods_agree_on_the_sign": "yes"}, "the polarisation that reverses by the tetragonal structure, in μC/cm²": {"r²SCAN+rVV10": -2.5, "r²SCAN": -2.4, "PBEsol": -2.6, "LDA": -2.9, "methods_agree_on_the_sign": "yes"}, "the polarisation that reverses across the cation planes, in μC/cm²": {"r²SCAN+rVV10": -1.2, "r²SCAN": -1.3, "PBEsol": -1.1, "LDA": -0.9, "methods_agree_on_the_sign": "yes"}}, "r²SCAN+rVV10_structure_at_the_top_by_the_tetragonal_structure": {"cell_A": [[10.411, 0.0, 0.0], [0.0, 10.125, 0.0], [0.0, 0.0, 10.14]], "fractional_positions": {"Sc": "0.9940 0.0090 0.0333; 0.2536 0.5089 0.2825", "Hf": "0.9953 0.0035 0.5260; 0.0068 0.2460 0.7787; 0.9970 0.4966 0.5199; 0.0094 0.7468 0.2746; 0.2412 0.2503 0.5236; 0.2453 0.7463 0.5250; 0.5051 0.2446 0.2807; 0.5038 0.2509 0.7751; 0.4957 0.5082 0.0222; 0.4927 0.5005 0.5220; 0.5045 0.7433 0.2779; 0.7534 0.0088 0.7707; 0.7409 0.2452 0.0253; 0.7467 0.2490 0.5237; 0.7405 0.7469 0.0305", "Zr": "0.0063 0.2464 0.2743; 0.9918 0.5049 0.0284; 0.0088 0.7461 0.7709; 0.2536 0.0015 0.2741; 0.2547 0.9995 0.7738; 0.2400 0.2428 0.0210; 0.2560 0.5028 0.7769; 0.2402 0.7451 0.0293; 0.4933 0.0050 0.0264; 0.4938 0.0031 0.5253; 0.5085 0.7508 0.7706; 0.7562 0.0007 0.2724; 0.7523 0.5021 0.2773; 0.7580 0.5041 0.7740; 0.7520 0.7492 0.5247", "O": "0.1436 0.1193 0.1501; 0.1031 0.1180 0.3993; 0.1468 0.1192 0.6471; 0.1038 0.1169 0.8991; 0.0881 0.3607 0.1271; 0.1525 0.3679 0.3863; 0.0901 0.3626 0.6332; 0.1592 0.3597 0.8778; 0.1410 0.6170 0.1501; 0.1046 0.6220 0.4018; 0.1497 0.6208 0.6498; 0.1031 0.6142 0.8973; 0.0919 0.8643 0.1345; 0.1604 0.8637 0.3833; 0.0961 0.8669 0.6313; 0.1610 0.8566 0.8780; 0.3926 0.1431 0.1447; 0.3526 0.1343 0.3970; 0.3976 0.1322 0.6477; 0.3522 0.1292 0.8957; 0.4050 0.3877 0.3772; 0.3424 0.3842 0.6334; 0.4054 0.3812 0.8930; 0.3939 0.6270 0.1492; 0.3572 0.6367 0.4003; 0.4005 0.6287 0.6486; 0.3546 0.6306 0.8992; 0.3405 0.8898 0.1286; 0.4114 0.8896 0.3785; 0.3471 0.8815 0.6326; 0.4158 0.8883 0.8799; 0.6424 0.1181 0.1481; 0.6050 0.1160 0.3980; 0.6473 0.1254 0.6486; 0.6018 0.1226 0.8968; 0.5763 0.3628 0.1333; 0.6541 0.3618 0.3847; 0.5913 0.3692 0.6359; 0.6579 0.3686 0.8857; 0.6418 0.6167 0.1486; 0.6042 0.6153 0.3981; 0.6510 0.6243 0.6477; 0.6043 0.6227 0.8992; 0.5888 0.8618 0.1333; 0.6604 0.8591 0.3810; 0.6000 0.8731 0.6359; 0.6725 0.8685 0.8848; 0.8901 0.1382 0.1494; 0.8531 0.1267 0.4011; 0.8971 0.1309 0.6482; 0.8515 0.1316 0.8968; 0.8323 0.3912 0.1279; 0.9025 0.3812 0.3831; 0.8406 0.3864 0.6305; 0.9103 0.3907 0.8794; 0.8916 0.6363 0.1486; 0.8551 0.6277 0.3975; 0.9032 0.6273 0.6445; 0.8546 0.6466 0.8940; 0.8408 0.8904 0.1239; 0.9089 0.8816 0.3866; 0.8501 0.8810 0.6452", "H": "0.3274 0.3919 0.1279; 0.9226 0.8962 0.8754"}}, "notes_on_the_results": {"doubts": ["In LDA the band with the layers changing roles settled on another way than in r²SCAN+rVV10, so its top (66.5 meV per formula unit) isn't counted as this route's barrier."]}, "run_times": ["tighter r²SCAN+rVV10 relaxations of the phases in our DFT code, 15 runs (96 atoms): 55 to 101 s each on 8 vCPUs (AMD EPYC 9755).", "one route's r²SCAN+rVV10 relaxations and elastic bands in our DFT code, with starts and steps from PET-MAD, 4 runs (96 atoms): 553 to 1,124 s each on 8 vCPUs (AMD EPYC 9755).", "a search for paths with PET-MAD, and its r²SCAN+rVV10 saddles in our DFT code, 2 runs (96 atoms): 981 to 1,817 s each on 16 vCPUs (Intel Xeon 6975P-C, Intel Xeon Platinum 8488C).", "r²SCAN+rVV10 single points in our DFT code, with a search for lower electronic states and Bader charges (96 atoms): 2,033 s on 8 vCPUs (AMD EPYC 9755).", "the phases, bands and saddle relaxed again in r²SCAN, in our DFT code, with steps from PET-MAD (96 atoms): 2,211 s on 8 vCPUs (AMD EPYC 9755).", "tighter r²SCAN relaxations of the phases in our DFT code (96 atoms): 342 s on 8 vCPUs (AMD EPYC 9755).", "r²SCAN single points in our DFT code, with a search for lower electronic states (96 atoms): 1,134 s on 8 vCPUs (AMD EPYC 9755).", "the phases, bands and saddle relaxed again in PBEsol, in our DFT code, with steps from PET-MAD (96 atoms): 1,116 s on 8 vCPUs (AMD EPYC 9755).", "tighter PBEsol relaxations of the phases in our DFT code (96 atoms): 234 s on 8 vCPUs (AMD EPYC 9755).", "PBEsol single points in our DFT code, with a search for lower electronic states (96 atoms): 212 s on 8 vCPUs (AMD EPYC 9755).", "the phases, bands and saddle relaxed again in LDA, in our DFT code, with steps from PET-MAD (96 atoms): 1,999 s on 8 vCPUs (AMD EPYC 9755).", "tighter LDA relaxations of the phases in our DFT code (96 atoms): 144 s on 8 vCPUs (AMD EPYC 9755).", "LDA single points in our DFT code, with a search for lower electronic states (96 atoms): 160 s on 8 vCPUs (AMD EPYC 9755).", "HSE06 single points in our DFT code, with a search for lower electronic states, 2 runs (96 atoms): 75 to 81 s each on one H100.", "r²SCAN+rVV10 single points in our DFT code, with a search for lower electronic states and Berry phases (96 atoms): 2,276 s on 8 vCPUs (AMD EPYC 9755).", "r²SCAN single points in our DFT code, with a search for lower electronic states and Berry phases (96 atoms): 2,261 s on 8 vCPUs (AMD EPYC 9755).", "PBEsol single points in our DFT code, with a search for lower electronic states and Berry phases (96 atoms): 604 s on 8 vCPUs (AMD EPYC 9755).", "LDA single points in our DFT code, with a search for lower electronic states and Berry phases (96 atoms): 533 s on 8 vCPUs (AMD EPYC 9755).", "r²SCAN+rVV10 single points in our DFT code, with a search for lower electronic states, 3 runs (96 atoms): 248 to 375 s each on 8 vCPUs (AMD EPYC 9755)."]}